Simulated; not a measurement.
{"property": "adsorption energy", "adsorbate": "AlEt3", "adsorbate_name": "triethylaluminium", "adsorbate_formula": "C6H15Al", "surface": "TiN(111), with a full layer of O in the places of the next N", "series": ["Adsorption of compounds of Al on TiN(111), with a full layer of O in the places of the next N, changing the ligands", "Adsorption of AlEt3 on TiN(111), changing how the surface is ended"], "definition": "The energy of the slab with one adsorbate, less those of the relaxed clean slab and the free adsorbate, so that a negative one means binding. It has no zero-point, thermal or spin–orbit term.", "method": "Plane-wave PAW DFT, with a dipole correction and Gaussian smearing of 0.2 eV, extrapolated to none. r²SCAN+rVV10 relaxed the slabs at a cutoff of 570 eV with a shifted 2×2 mesh, and their energies are single points with a shifted 3×3 mesh. rev-vdW-DF2 and vdW-DF2 each relaxed the lowest structure and its references again, with no search of its own (so a looser form may be lower in it) and with the slab scaled to its own lattice, at 510 eV (570 for vdW-DF2). The free adsorbate is in a box, at Γ with 0.01 eV of smearing, relaxed from a conformer that the learned potential OrbMol chose. The DFT code's cutoffs are the middle of a smooth edge, and its single points have its search for lower electronic states. The slab's runs have no spin.", "slab": "The slab was cut from the bulk crystal, with 7 atomic layers, of which 4 are Ti. The lowest 3 are held at the bulk's places. A held layer of O covers its back. Its cell has 48 Ti, 36 N and 24 O, and one adsorbate on one side, which is 1.08 per nm².", "search": "The learned potential PET-MAD with D3 and another learned potential proposed poses from 240 starts and 48 further moves. DFT took a few steps in 10 trials, and went on to relax 4. The search was for the whole molecule, and didn't look for its reactions, whose products may lie much lower. Starts were put in contact, so a barrier may lie between the gas and a structure here.", "known_errors": "This sort of face wasn't checked against measurements. On others r²SCAN+rVV10 mostly bound small adsorbates too strongly, with mean errors of 23% for atoms, radicals and CO on bare metals, 31% for other molecules there and 41% on bare conducting compounds. Against the RPA on its own structures, on Cu, Ru, Mo and TiN, r²SCAN+rVV10 bound molecules more strongly by 0.42 eV on average (44%, in 38 cases), and atoms and radicals by 0.45 eV (12%, in 17). rev-vdW-DF2 did so by 21% and 13%. In 70 random cases, two searches that were at least as thorough as this one differed by over 0.05 eV in five (by up to 1.2 eV, or about 50%), and in a sixth only one of them found a minimum with the molecule whole. So a lower structure is missed in a few per cent or more. In 25 cases, 1.3 to 2 times the area moved the energy by 0.02 eV on average (1%), and 0.19 at most. On ten metallic faces two more held layers moved CO's and O's energies by 0.06 eV on average (2%), and by 0.13 at most.", "notes": ["The full, ordered layer is an idealised ending.", "The energies count from a single molecule, but its vapour can be largely dimers or larger clusters, from which it would bind less strongly."], "adsorption_energy_eV": {"r²SCAN+rVV10": -1.24, "rev-vdW-DF2": -1.02, "vdW-DF2": null}, "why_null": {"vdW-DF2": "It didn't keep this form in that functional. It is split into C4H10Al (bonded to the surface's O) and C2H5 (bonded to the surface's Ti). Within the adsorbate 1 Al–C bond opened. Within the slab 3 Ti–N bonds opened."}, "agreement": "The 2 functionals agree on the sign. They span 0.22 eV, or 18% of r²SCAN+rVV10's value.", "in_r²SCAN+rVV10": {"geometry": {"about": "A bond here is a distance within 0.4 Å of the sum of two covalent radii, or 0.3 Å with H.", "binding": "1 of its C is bonded to 1 Ti of the surface; its Al is bonded to 1 O of the surface; 1 of its H is bonded to 1 Ti of the surface. Within the slab 3 Ti–N bonds opened.", "bonds_to_the_surface": {"adsorbate C (which had bonds to 1 C, 2 H and 1 Al) to surface Ti (which had 3 N and 3 O among its neighbours)": {"ang": [2.15], "bond_index_ICOBI": [0.64]}, "adsorbate Al (which had bonds to 3 C) to surface O (which had bonds to 3 Ti)": {"ang": [1.89], "bond_index_ICOBI": [0.49]}, "adsorbate H (which had bonds to 1 C) to surface Ti (which had 3 N and 3 O among its neighbours)": {"ang": [2.13], "bond_index_ICOBI": [0.07]}}, "height_of_its_lowest_Al_over_the_outermost_O_ang": 2.12, "its_most_changed_bonds_free_and_adsorbed_ang": {"Al–C": [[1.963, 2.313], [1.963, 1.954], [1.963, 1.967]], "C–H": [[1.099, 1.118], [1.092, 1.087], [1.099, 1.094], [1.092, 1.088]]}, "angles_free_and_adsorbed_deg": {"at its bonded Al": [[119.9, 120.0, 120.1], [103.3, 105.8, 115.7]]}, "largest_move_in_the_slab_but_for_H_ang": {"Ti": 1.47}, "shortest_distance_to_its_periodic_images_ang": 3.5}, "parts_of_the_energy_eV": {"straining_the_slab": 1.7, "straining_the_adsorbate": 1.58, "between_its_periodic_images_without_the_slab": -0.03, "joining_the_two_in_those_shapes": -4.49}, "rVV10's_term_within_the_whole_eV": -0.56, "bader_charges_e": {"net_on_the_adsorbate's_atoms": 0.38, "at_its_closest_bonds_before_and_after": {"adsorbate C (which had bonds to 1 C, 2 H and 1 Al)": [-0.7, -0.65], "adsorbate Al (which had bonds to 3 C)": [2.32, 2.38], "surface O (which had bonds to 3 Ti)": [-1.19, -1.45], "adsorbate H (which had bonds to 1 C)": [-0.03, -0.01]}}, "dipole_of_the_free_adsorbate_debye": 0.01, "work_function_clean_and_covered_eV": [5.64, 4.4], "d_band_centre_of_the_clean_site_from_the_fermi_level_eV": {"Ti": 0.69}, "other_relaxed_structures": [{"binding": "Its Al is bonded to 1 O of the surface.", "closest_bonds": ["adsorbate Al (which had bonds to 3 C) to surface O (which had bonds to 3 Ti), 1.97 Å"], "energy_from_the_same_zero_eV": -1.02}, {"binding": "No atom of it is within bonding distance of the surface, and it has no ordinary hydrogen bond.", "energy_from_the_same_zero_eV": -0.76}], "structure": {"about": "In Å, from the slab's nearest atom, with z along the outward normal.", "cell_ang": [[10.347, 0.0, 0.0], [-5.174, 8.961, 0.0], [0.0, 0.0, 30.0]], "adsorbate": ["Al 0.41 0.17 1.84", "C -2.01 -1.61 2.96", "C -1.82 -0.22 2.35", "H -2.82 -1.60 3.69", "H -2.26 -2.36 2.20", "H -1.11 -1.94 3.46", "H -1.50 0.50 3.12", "H -2.82 0.21 2.11", "C 1.43 -2.71 2.54", "C 1.42 -1.21 2.79", "H 1.91 -2.95 1.60", "H 1.97 -3.25 3.32", "H 0.42 -3.14 2.49", "H 1.13 -1.00 3.83", "H 2.45 -0.83 2.73", "C -0.51 2.91 2.80", "C 0.70 2.02 2.46", "H -1.23 2.97 1.97", "H -1.05 2.55 3.67", "H -0.20 3.93 3.02", "H 1.33 1.92 3.35", "H 1.33 2.53 1.72"], "nearest_atoms_of_the_slab": ["O 0.00 0.00 0.00", "Ti -1.88 -0.04 0.21", "O 2.47 -1.50 -0.34", "O 2.45 -4.49 -0.34", "O -0.13 2.98 -0.34", "O 2.46 1.47 -0.33", "O -2.76 -1.55 -0.20", "O -2.74 1.50 -0.19", "O -0.13 -3.01 -0.32", "O 2.44 4.44 -0.33", "Ti 3.31 -2.99 -1.25", "Ti 0.72 1.51 -1.38", "Ti -1.84 2.94 -1.35", "Ti 0.73 -4.49 -1.18", "O -5.31 -0.02 -0.32", "Ti 0.72 -1.54 -1.36", "Ti 0.73 4.48 -1.18", "Ti 3.33 2.98 -1.24", "Ti -1.83 -2.98 -1.36", "O 5.03 -3.02 -0.33", "N -0.98 1.50 -2.52", "N -3.63 -0.02 -2.54", "N -0.98 -1.53 -2.51"]}}, "as_the_other_functionals_relaxed_it": {"rev-vdW-DF2": {"lattice_longer_by_percent": 0.1, "bond_from_its_C_to_Ti_ang": 2.15}}, "orbital_levels_from_the_vacuum_eV": {"about": "An empty level within 1.2 eV of the vacuum is left out.", "r²SCAN+rVV10": {"free_adsorbate": {"highest_filled": -5.91}}}, "runs_below": "They are those on the slab with its adsorbate, and any that ran out of memory. The references' had like inputs, and are left out with their warnings. The first steps were stopped after six on purpose, which the DFT code can call a failure.", "run_times": ["relaxations with a learned potential, and not DFT (130 atoms): 38 s on one shared H100.", "search for poses with the learned potential PET-MAD-S 1.6.0 and D3 (130 atoms): 932 s on 16 vCPUs (Intel Xeon).", "r²SCAN+rVV10 first steps from several poses in the DFT code, 3 runs (130 atoms): 1,052 to 2,686 s each on 8 vCPUs (Intel Xeon).", "r²SCAN+rVV10 relaxation, 2 runs (130 atoms): 240 to 610 s each on 8 vCPUs (Intel Xeon).", "run in the DFT code that needed more memory, 2 runs: 558 to 2,348 s each on 8 vCPUs (AMD EPYC, Intel Xeon).", "r²SCAN+rVV10 single point (130 atoms): 694 s on 16 vCPUs (Intel Xeon).", "r²SCAN+rVV10 single point, 2 runs (130 atoms): 1,008 to 1,541 s each on 8 vCPUs (Intel Xeon).", "rev-vdW-DF2 relaxation (130 atoms): 202 s on 8 vCPUs (AMD EPYC).", "rev-vdW-DF2 single point (130 atoms): 135 s on 8 vCPUs (AMD EPYC).", "vdW-DF2 relaxation (130 atoms): 797 s on 8 vCPUs (AMD EPYC).", "vdW-DF2 single point (130 atoms): 139 s on 8 vCPUs (AMD EPYC)."]}